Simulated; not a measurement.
{"formula": "RuAgZn", "space_group": "P4/nmm", "property": "relaxed structure and formation energy", "method": {"name": "r²SCAN", "program": "dft", "known_error": "On alloys and other crystals with few anions or none in our tests, it missed measured formation enthalpies by 0.05 eV per atom and volumes by 1.5% on average. Its competing phases and elements may have used any of our builds. Put on one zero, their energies agreed within 0.13 meV per atom in nine of ten, but about one magnetic run in fifty ended in another state."}, "notes": ["A learned potential took the relaxation's first steps, and DFT finished it. No distortion of lower symmetry was looked for, except any that an order of spins or orbitals brings, so the crystal may be unstable against one.", "The hull is built from a list of measured and predicted phases of these elements, in the same method. Most of those were relaxed by a learned potential and then loosely by DFT, which in a few left the potential's cell as it was.", "In our tests the cohesive energies of 22 transition metals missed by 0.4 eV per atom on average, and a compound carries its elements' errors in proportion.", "The states at the Fermi level are averaged over about 0.1 eV.", "The formation energy is relative to hcp Ru, fcc Ag and hcp Zn.", "Our list of phases has no other structure of this formula, so none was compared."], "structure": {"origin_choice": 2, "cell": {"a": 2.8, "c": 11.32}, "sites": [["Ru", "2c", 0.25, 0.25, 0.0718], ["Ag", "2c", 0.25, 0.25, 0.404], ["Zn", "2c", 0.25, 0.25, 0.77]], "relaxed_in": "r²SCAN", "before_relaxation": {"source": "a calculated one from the Alexandria database", "space_group": "P4/nmm", "origin_choice": 2, "cell": {"a": 2.836, "c": 11.408}, "sites": [["Ru", "2c", 0.25, 0.25, 0.0718], ["Ag", "2c", 0.25, 0.25, 0.4042], ["Zn", "2c", 0.25, 0.25, 0.7695]]}}, "values": {"formation_energy_eV_per_atom": -0.053, "energy_above_hull_meV_per_atom": 25, "cohesive_energy_eV_per_atom": 3.6, "band_gap_eV": 0.0, "states_at_fermi_level_per_eV_per_atom": 0.45, "unenhanced_sommerfeld_coefficient_mJ_per_K2_per_mol_of_atoms": 1.07, "density_g_per_cm3": 10.26, "volume_Å3_per_atom": 14.79, "magnetic_order": "none", "dimensions_of_bonding": 3, "is_polar": false, "nearest_neighbours_Å": {"Ru–Ru": 2.56, "Ru–Zn": 2.67, "Ag–Zn": 2.79}, "neighbours": {"Ru": "8 Ru (4 at 2.56 and 4 at 2.80 Å) and 4 Zn at 2.67 Å [cuboctahedron]", "Ag": "4 Zn at 2.79 Å and 8 Ag (4 at 2.80 and 4 at 2.94 Å) [cuboctahedron]", "Zn": "4 Ru at 2.67 Å, 4 Ag at 2.79 Å and 4 Zn at 2.80 Å [cuboctahedron]"}, "shortest_distances_of_other_pairs_Å": {"Ru–Ag": 3.76}, "lowest_mixture_of_other_formulas": [{"formula": "RuZn3", "space_group": "I4/mmm", "share_of_atoms": 0.444, "formation_energy_eV_per_atom": -0.175, "structure_is_from": "the Materials Project"}, {"formula": "Ag", "share_of_atoms": 0.333}, {"formula": "Ru", "share_of_atoms": 0.222}], "energy_above_that_mixture_meV_per_atom": 25}, "notes_on_the_results": {"notes": ["No lower state came from starting with parallel or opposed spins."]}, "run_times": {"relaxation_and_ground_state": ["The learned potential PET-MAD, first guess at the structure, which DFT may not use (6 atoms): 12 s on 4 vCPUs (AMD EPYC).", "r²SCAN single point, 10 runs: from 6 s (6 atoms, 392 k-points, light settings) to 27 s (12 atoms, 196 k-points, spin-polarised, light settings) on 4 vCPUs, summing to 2.3 min.", "r²SCAN single point (12 atoms, 200 k-points, spin-polarised, light settings): 11 s on 16 vCPUs (AMD EPYC).", "r²SCAN relaxation (6 atoms, 400 k-points, 5 steps): 11 s on 4 vCPUs (AMD EPYC).", "r²SCAN single point with band energies (6 atoms, 484 k-points, bands at 241 k-points): 13 s on 4 vCPUs (AMD EPYC).", "Together these used 14 vCPU-minutes."]}}